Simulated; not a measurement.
{"formula": "YPO4", "space_group": "I4_1/amd", "property": "point defect", "of": {"defect": "Y vacancy"}, "method": {"name": "r²SCAN supercell at one k-point, searched from several starting structures in PBEsol, corrected for its size, and set against HSE06's band edges", "program": "VASP 6.6.1, with our DFT code for the band edges and the permittivity, and pydefect 0.10.1 for the correction", "known_error": "This sort of defect wasn't checked systematically, but donors' levels deeper than 0.1 eV were 0.4 eV from measured ones on average, and anion vacancies' 0.6 eV; formation energies were 0.5 eV off for Schottky and Frenkel pairs, nearly all in halides, and a like calculation of neutral oxygen vacancies was 0.8 eV off."}, "notes": ["Charges from +3 to −3 were calculated, in a supercell of 72 atoms whose images lie 9.8 Å apart. There, at one mean-value k-point, away from Γ, VASP relaxed 46 defect structures with PBEsol, and then, with r²SCAN, the best at each charge that the defect held. A relaxation stops, often at its first step in the second functional, once it is predicted to gain under 4 meV more in the first or 8 meV in the second, and that gain is counted. One that runs out of steps may have up to 50 meV left. The size correction (after Kumagai and Oba) uses a static permittivity of 8.2 to 9.3 by axis.", "Only the nearest neighbours are listed, so longer bonds may be left out.", "The remaining notes are on the crystal's structure and ground state.", "The gap in r²SCAN is typically 20 to 30% too narrow, by our tests."], "caution": "Some of these results are doubtful; see the notes after them.", "structure": {"origin_choice": 2, "cell": {"a": 6.904, "c": 6.026}, "sites": [["Y", "4a", 0, 0.75, 0.125], ["P", "4b", 0, 0.25, 0.375], ["O", "16h", 0, 0.0754, 0.2157]], "relaxed_in": "r²SCAN", "starting_structure": "a measured one from the Crystallography Open Database"}, "values": {"stable_charges": null, "transition_levels": null, "formation_energy_with_fermi_level_at_valence_band_top_eV": null, "formation_energy_with_fermi_level_in_mid_gap_eV": null}, "ground_state": {"method": "r²SCAN", "program": "our DFT code", "energy_above_hull_meV_per_atom": 0, "magnetic_order": "none"}, "notes_on_the_results": {"notes": ["The band edges are HSE06's, by our DFT code, 7.8 eV apart. Aligned by the mean electrostatic potential, HSE06's valence-band top lies 0.83 eV below r²SCAN's, and its conduction-band bottom 0.38 eV above r²SCAN's, whose gap is 6.61 eV with the supercell's settings. Unless it is said below, a deep level stays put while those edges move, so its depth changes by that edge's shift.", "The defect's levels aren't settled, since at a charge of −1 a run didn't finish or didn't settle, and at a charge of +3 the whole cell rearranged. Started from the same rearrangement, the perfect supercell gains nothing that matters in PBEsol, so the rearrangement is the defect's own, and reaches too far for this cell.", "The study goes on without counting those runs of the defect, so none of the numbers below is settled. As the Fermi level rises through the gap, the defect's charge goes from +1 to −2, then −3. (+1/−2) isn't settled: at a charge of 0, a further hole may well be held like the one before it, but this method can't show by how much. The charge of +1 may not be stable at all, since the state at a charge of −1 may lie lower. (−2/−3) lies 2.57 eV above the valence-band top and 5.26 eV below the conduction-band bottom: its hole traps itself on a single O (one with 1 P and 1 Y neighbours). That comes from the closed shell's own orbital, counted from the band edge, which avoids the self-interaction that spreads such a carrier. This level moves with that edge, so HSE06's shift is no part of its depth.", "At a charge of −3, its 8 nearest O (at first 2.31 to 2.38 Å away) move about 0.1 Å outwards. At a charge of +1, one O atom nearby moves 2.2 Å, into the empty site, and then has 2 O at 1.41 to 1.56 Å. At a charge of −2 the defect has the trapped hole. 66% of its orbital is on one O, with 19% on another O nearby. The first O's bond to P, of 1.50 Å, lengthens by 0.06 Å, and its bond to Y, of 2.17 Å, lengthens by 0.23 Å.", "Formation energy, not settled: −0.09 eV with the Fermi level in mid-gap (6.37 eV at the valence-band top and −11.82 eV at the conduction-band bottom), under the conditions of growth that favour the defect most, with a chemical potential, counted from the element at 0 K, of −10.29 eV for Y, in equilibrium with O₂ gas at 1000 K and 1 bar and solid YP₃O₉ from the Materials Project. Under the conditions that favour it least, it costs 6.63 eV more. Where the energy is below zero, the defect would form until it had moved the Fermi level.", "At a charge of −2 the defect can capture an electron from the conduction-band bottom, which frees 5.26 eV. Its luminescence isn't settled, since its levels aren't, so these numbers are only for information. The atoms then move, by 2.4 amu^½ Å in mass-weighted distance, and give 1.33 eV to phonons, so the emission peaks at 3.93 eV. Of that relaxation, 0.46 eV is the correction for the cell's size, mostly for the ions' polarisation beyond it. The motion and its forces are only those within the cell. By the forces that set off that motion, the phonons' mean energy is 80 meV, and so the Huang–Rhys factor is 17. That makes the band 0.77 eV wide at half its height in the cold, and 0.80 eV at 300 K. The two states' parabolas cross 2.9 eV up, which is the classical barrier to capture without light. Any error in HSE06's gap passes into these energies.", "At a charge of +3, +1 and −1 at least one starting structure didn't settle, or rearranged the whole cell, and is left out. At a charge of −1 or above, the vacancy's holes can bond the anions around it in many ways. So further starting structures brought those anions together, or moved one towards the empty site. The most promising new structures, if any, were also relaxed in r²SCAN, and count where it finds them clearly lower. A still lower one isn't ruled out.", "These further numbers aren't settled. Another state at a charge of +3 isn't counted, since the whole cell rearranged. States at a charge of +2, 0 and −1 aren't counted, since this method can't put a further, loosely held hole on the same footing as the trapped first one. If they are counted, then by r²SCAN's own states, at +3, +2, +1, 0, −1, −2 and −3, without the trapped one, (+3/+2) lies 0.40 eV above the valence-band top, the metastable (0/−1) lies 0.81 eV above the valence-band top, (+2/−1) lies 0.81 eV above the valence-band top and (−1/−2) lies 1.63 eV above the valence-band top.", "The remaining notes are on the crystal's structure and ground state.", "Learned potentials relaxed some other structures of this formula and put them higher, and DFT didn't calculate them, so one may still be lower."]}, "run_times": {"this_property": ["Our DFT code, r²SCAN single point (12 atoms, 4×4×4 k-mesh): 6 s on 4 vCPUs (AMD EPYC).", "Our DFT code, HSE06 single point with band energies (12 atoms, 32 k-points, bands at 3 k-points): 19 s on 16 vCPUs (AMD EPYC).", "Our DFT code, r²SCAN single point with band energies (12 atoms, 5×5×5 k-mesh, bands at 4 k-points): 7 s on 4 vCPUs (AMD EPYC).", "Our DFT code, r²SCAN DFPT Γ-point phonons, permittivity and Born charges with their ground state (12 atoms, 4×4×4 k-mesh, further k-points of its own for the field's response): 24 s on 16 vCPUs (Intel Xeon).", "pydefect, finite-size charge corrections, 57 runs: 2 to 5 s each on 4 vCPUs, summing to 2.1 min.", "Its runs, timed or not, include those on the perfect crystal, and any on an element, but not those behind its hull of competing phases."]}}